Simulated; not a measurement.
{"formula": "Be0.967V0.033Se", "space_group": "F-43m", "property": "random alloy", "of": {"alloy": "Be1-xVxSe", "x": 0.033}, "method": {"name": "r²SCAN on a special quasirandom cell of 60 atoms, at 0 K and without the entropy of mixing; the gap is HSE06's without spin–orbit coupling, from that cell's highest filled level to its lowest empty one", "program": "The DFT code, and icet 4.0 for the arrangement", "known_error": "In our tests on 44 magnetic insulators of 3d metals, HSE06 missed the measured gap, mostly an edge of absorption, by 0.7 eV on average, and was usually too wide."}, "notes": ["The gap is that of one small arrangement, whose outermost levels may lie on a few atoms, so it can differ in a larger cell.", "In our tests two codes' mixing energies differed by up to 1.3 meV per atom, which here would be 0.08 eV in the interaction parameter.", "The cell's spins were started in the ferromagnetic order that was found for VSe. No other start was tried, so a lower state may exist, and a real alloy's spins may be disordered. The mixing energy is taken from each end member's own lowest state, which for BeSe has no moments.", "Without a U, r²SCAN's gap in a compound with moments on an open d shell can be several times too narrow, or missing.", "HSE06 can hold up the moments of an open d shell, and open a false gap in a compound that is really a metal, or make a real gap far too wide.", "r²SCAN can choose the wrong magnetic order for an end member, or give one to a crystal that really has none.", "The cell holds a single V atom, so it shows an isolated impurity and no clusters.", "The distances are means over each shared site's 4 nearest atoms.", "The formation energy is relative to hcp Be, bcc V and trigonal Se."], "caution": "Some of these results are doubtful; see the notes after them.", "structure": {"cell": {"a": 5.188}, "sites": [[{"Be": 0.967, "V": 0.033}, "4a", 0, 0, 0], ["Se", "4c", 0.25, 0.25, 0.25]], "relaxed_in": "r²SCAN", "starting_structure": "one between the relaxed BeSe and VSe, both begun in the structure of BeSe, which is a calculated one from the Materials Project"}, "values": {"band_gap_eV": 2.11, "mixing_energy_meV_per_atom": 15.7, "interaction_parameter_eV_per_shared_site": 0.972, "formation_energy_eV_per_atom": -0.913, "net_spin_moment_μB_per_atom": 0.05, "mean_sizes_of_spin_moments_in_atomic_spheres_μB": {"V": 2.32}, "density_g_per_cm3": 4.25, "volume_Å3_per_atom": 17.45, "volume_above_vegards_law_percent": 0.3, "mean_nearest_neighbour_distances_Å": {"Be–Se": 2.24, "V–Se": 2.47}}, "ground_state": {"method": "r²SCAN", "program": "dft", "energy_above_hull_meV_per_atom": 29}, "notes_on_the_results": {"notes": ["By a learned potential, VSe would distort in this structure and gain 36 meV per atom. Its energy and volume leave that out, while the alloy's cell was free to distort, so the mixing energy may be too low, and the departure from Vegard's law may be the distortion's.", "Among measured and predicted phases the hull is of BeSe (F-43m) and VSe (P6_3/mmc), and lies 13 meV per atom below the end members in this structure, from which the mixing energy is taken.", "One atom has most of the cell's spin, so the net moment is an isolated impurity's, and tells of no order.", "The structure is the supercell's average, in BeSe's symmetry, and the atoms lie up to 0.35 Å from its sites. A learned potential took the relaxation's first steps, and DFT finished it."]}, "run_times": {"this_property": ["r²SCAN single point, 2 runs (2 atoms): 3 s (7×7×7 k-mesh, spin-polarised) and 4 s (10×10×10 k-mesh) on 4 vCPUs.", "r²SCAN relaxation (2 atoms, 7×7×7 k-mesh, 4 steps): 5 s on 4 vCPUs (Intel Xeon 6975P-C).", "r²SCAN single point with band energies, 2 runs (2 atoms, 7×7×7 k-mesh): 5 s (bands at 68 k-points) and 8 s (bands at 11 k-points) on 4 vCPUs.", "The learned potential PET-OMat, first guess at the structure, which DFT may not use (2 atoms): 9 s on 4 vCPUs (AMD EPYC).", "r²SCAN single point, 14 runs: from 5 s (2 atoms, 11×11×11 k-mesh, spin-polarised, light settings) to 23 s (8 atoms, 432 k-points, spin-polarised, light settings) on 4 vCPUs (AMD EPYC), summing to 2.4 min.", "r²SCAN single point, 2 runs (spin-polarised): 17 s (8 atoms, 1,024 k-points) and 4.8 min (60 atoms, 96 k-points) on 16 vCPUs (AMD EPYC).", "r²SCAN relaxation, 4 runs (2 atoms, spin-polarised): from 9 s (9×9×9 k-mesh, 2 steps) to 14 s (16×16×16 k-mesh, 3 steps) on 4 vCPUs (AMD EPYC), summing to 48 s.", "r²SCAN relaxation, 5 runs (spin-polarised): from 8 s (4 atoms, 500 k-points, 5 steps) to 5.8 min (60 atoms, 48 k-points, 4 steps) on 16 vCPUs (AMD EPYC), summing to 7.0 min.", "r²SCAN single point with band energies, 2 runs (2 atoms, 16×16×16 k-mesh, spin-polarised): 13 s (bands at 14 k-points) and 15 s (bands at 145 k-points) on 4 vCPUs (AMD EPYC).", "r²SCAN single point with band energies, 2 runs (60 atoms, 96 k-points, spin-polarised): 5.5 min (bands at 32 k-points) and 6.6 min (bands at 36 k-points) on 16 vCPUs (AMD EPYC).", "The learned potential PET-OMat, relaxations of the shaken end members, with the choice of their supercell (60 atoms): 2.4 min on 4 vCPUs (AMD EPYC).", "icet and the learned potential PET-OMat, search for a special quasirandom structure, and its relaxation to start DFT from (60 atoms): 16 s on 4 vCPUs (Intel Xeon).", "HSE06 single point with band energies (60 atoms, 8 k-points, bands at 2 k-points, spin-polarised): 3.4 min on 32 vCPUs (AMD EPYC).", "Together these used 8.7 vCPU-hours.", "Its runs, timed or not, include those on its pure end members."]}}